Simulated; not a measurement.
{"formula": "FeIrAl2", "space_group": "P4/mmm", "property": "magnetic ground state among collinear orders", "method": {"name": "r²SCAN", "program": "dft", "known_error": "On metals of V to Ni other than oxides and halides in our tests, it told rightly whether a magnet has a net moment or is an antiferromagnet in 82 of 96, made strong magnets' net moments 14% too large on average, and gave moments to 13 of 22 that have no magnetic order. Its competing phases and elements may have used any of our builds. Put on one zero, their energies agreed within 0.13 meV per atom in nine of ten, but about one magnetic run in fifty ended in another state."}, "notes": ["The moments are spins alone, and a site's is that within a sphere whose radius is about 0.4 of its atom's shortest bond.", "The values with spin–orbit coupling rest on a further run, with no atom moved and the spins started along c. All the others leave it out.", "r²SCAN puts the magnetic metals Cr, Fe and Co too low in energy beside many of their compounds, so one that has been made can seem unstable, most of all where that element is among its competing phases.", "Plain r²SCAN's moments in the antiferromagnetic metals that we tested were about right where the measured ones are large, but 1 to 2 μB too high where those are about 2 μB or less. Plain r²SCAN also gives moments, small or large, to many metals that have no magnetic order."], "caution": "Some of these results are doubtful; see the notes after them.", "structure": {"cell": {"a": 2.892, "c": 6.258}, "sites": [["Fe", "1a", 0, 0, 0], ["Ir", "1b", 0, 0, 0.5], ["Al", "2h", 0.5, 0.5, 0.2498]], "relaxed_in": "r²SCAN", "starting_structure": "a calculated one from the Alexandria database"}, "values": {"magnetic_order": "antiferromagnetic", "kind_of_order_is_decided_in_this_method": true, "net_moment_μB_per_formula_unit": 0.0, "site_moments_μB": {"Fe": [2.13, -2.13], "Ir": [0.12, -0.12]}, "with_spin_orbit": {"sizes_of_spin_moments_μB": {"Fe": 2.12}}, "without_it_on_the_same_k_points": {"sizes_of_spin_moments_μB": {"Fe": 2.12}}, "list_of_orders": [{"order": "spins opposed in half of the Fe–Fe pairs at 2.93 Å and all at 5.97 Å", "energy_meV_per_magnetic_atom": -92}, {"order": "spins opposed in half of the Fe–Fe pairs at 2.93 Å and none at 5.97 Å", "energy_meV_per_magnetic_atom": -67}, {"order": "spins opposed in none of the Fe–Fe pairs at 2.93 Å and all at 5.97 Å (1.7 μB on Fe)", "energy_meV_per_magnetic_atom": -33}, {"order": "the ground state's order (spins opposed in all of the Fe–Fe pairs at 2.93 Å and none at 5.97 Å)", "energy_meV_per_magnetic_atom": -25}, {"order": "parallel spins", "energy_meV_per_magnetic_atom": 0}]}, "ground_state": {"method": "r²SCAN", "program": "dft", "energy_above_hull_meV_per_atom": 61}, "notes_on_the_results": {"notes": ["By their coarse meshes of k-points, the list's energies can be several meV off.", "Another structure of this formula, one from the Materials Project in space group Fm-3m, lies 21 meV per atom below the crystal.", "Spins are opposed in all of the Fe–Fe pairs at 2.89 Å and in none at 4.09 Å. The spins form alternating (110) layers, 2.0 Å apart.", "This is the lowest state found from 20 collinear starts. The list's distances and energies, per Fe, are from rougher runs with fewer k-points, on one structure from earlier in the search, far from the final one. With the two compared states relaxed and with the full k-points, this state lies 35 meV per Fe below parallel spins. The order that is lowest in the list ends 16.6 meV per Fe above this one. The list leaves out further states, from −22 up."]}}